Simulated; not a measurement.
{"series": "A molecule breaks one of a surface atom's bonds (the proton's relay: none; the surface: α-cristobalite SiO₂(101) with 4.9 single silanols per nm²; the site: 1; the bond: to NH₂; the atom's end groups: (NH₂); the atom's bonds to the solid: 3)", "what_changes": "the etchant", "about": "These values are gathered from the members' own records, and the series may have further members that aren't given here. A pair of members is compared in the methods that have both. The methods disagree on it if two put it in opposite orders, each by more than any stated margin, and it's otherwise too close to tell if one is within that margin. Signs are counted likewise. A percentage is null where the mean size is within the margin. Agreement between methods doesn't show that they're right.", "quantities": [{"quantity": "the barrier from the lowest earlier minimum on the surface to the saddle, in eV", "methods_and_checks": ["Plane-wave PAW DFT on slabs in VASP 6.6.1, with no zero-point terms. A learned potential proposed the structures, r²SCAN+rVV10 converged them, and any other method is a single point on those. Where 17 saddles from the same search were set against experiments, mostly for small molecules on silicon and metals, r²SCAN+rVV10's energy from the gas was off by 0.38 eV on average (70% of their mean size), and too low in 16. Against seven measured activation energies of eliminations from silanes, halodisilanes and germanes in the gas, r²SCAN+rVV10 with zero-point terms was off by 0.18 eV on average (8%), and missed our mark on the changes between like reactions (0.28 eV off, or about 100% of their mean size). On those molecules ωB97M-V (7%) and CCSD(T) (5%) met our marks. The highest step of one atom's removal didn't predict the measured activation energies of eight whole etches of Si and SiO₂, and missed our mark. Three of those, all by halogens or their atoms, had a stage for which no path to a stable product was found, and the other five were off by 0.8 eV on average (about 80%). These checks, and any counts of repeated searches, are from calculations in our DFT code, another code. The quickest 26 of 28 steps that were searched afresh in both codes had the same sort of outcome, though in one a search found only a part of the path. Their r²SCAN+rVV10 barriers and other energies differed by a mean 0.018 eV (under 2%), and by at most 0.05 eV but for two reaction energies (0.13 and 0.28 eV), whose searches probably found different products. The other 2 weren't compared. RPBE has no dispersion term, so can put a state that dispersion binds, as it does a large adsorbed molecule, far too high. The methods' agreement is therefore also counted without it. A value “on a cluster” is a hybrid's on the slab, corrected to the named method on a cluster that is cut from it, and so isn't independent of that hybrid's."], "members": [{"member": "HCl", "note": "Its own record lists a doubt. Its path starts with one bond already parted, for which no saddle was located. In its adsorbed state a proton is shared or has passed to a base.", "r²SCAN+rVV10": 0.77, "CCSD(T) on a cluster": 0.68, "HSE06-D3(BJ)": 0.79, "rev-vdW-DF2": 0.77, "RPBE": 0.89, "ωB97M-V on a cluster": 0.66}, {"member": "HF", "r²SCAN+rVV10": 0.98, "HSE06-D3(BJ)": 1.04, "rev-vdW-DF2": 0.9, "RPBE": 1.02, "ωB97M-V on a cluster": 0.94}, {"member": "H₂O", "r²SCAN+rVV10": 1.47, "CCSD(T) on a cluster": 1.65, "HSE06-D3(BJ)": 1.54, "rev-vdW-DF2": 1.4, "RPBE": 1.53, "ωB97M-V on a cluster": 1.56}], "agreement": {"margin": 0.03, "all methods but CCSD(T) on a cluster and RPBE and ωB97M-V on a cluster": {"on_each_member's_sign": {"agree": 3, "disagree": 0}, "on_each_pair's_order": {"agree": 3, "disagree": 0}}, "all methods": {"on_each_member's_sign": {"agree": 3, "disagree": 0}, "on_each_pair's_order": {"agree": 3, "disagree": 0}}, "HSE06-D3(BJ) against r²SCAN+rVV10": {"on_each_member's_sign": {"agree": 3, "disagree": 0}, "on_each_pair's_order": {"agree": 3, "disagree": 0}, "mean_difference": 0.05, "mean_absolute_difference_as_percent_of_the_mean_size": 4.7, "mean_absolute_difference_in_changes_between_members_as_percent_of_their_mean_size": 7.1}, "rev-vdW-DF2 against r²SCAN+rVV10": {"on_each_member's_sign": {"agree": 3, "disagree": 0}, "on_each_pair's_order": {"agree": 3, "disagree": 0}, "mean_difference": -0.05, "mean_absolute_difference_as_percent_of_the_mean_size": 4.7, "mean_absolute_difference_in_changes_between_members_as_percent_of_their_mean_size": 11.4}, "RPBE against r²SCAN+rVV10": {"on_each_member's_sign": {"agree": 3, "disagree": 0}, "on_each_pair's_order": {"agree": 3, "disagree": 0}, "mean_difference": 0.0733, "mean_absolute_difference_as_percent_of_the_mean_size": 6.8, "mean_absolute_difference_in_changes_between_members_as_percent_of_their_mean_size": 11.4}, "ωB97M-V on a cluster against r²SCAN+rVV10": {"on_each_member's_sign": {"agree": 3, "disagree": 0}, "on_each_pair's_order": {"agree": 3, "disagree": 0}, "mean_difference": -0.02, "mean_absolute_difference_as_percent_of_the_mean_size": 7.5, "mean_absolute_difference_in_changes_between_members_as_percent_of_their_mean_size": 28.6}, "CCSD(T) on a cluster against r²SCAN+rVV10": {"on_each_member's_sign": {"agree": 2, "disagree": 0}, "on_each_pair's_order": {"agree": 1, "disagree": 0}, "mean_difference": 0.045, "mean_absolute_difference_as_percent_of_the_mean_size": 12.1, "mean_absolute_difference_in_changes_between_members_as_percent_of_their_mean_size": 38.6}}}, {"quantity": "the largest rise on the whole way from the reactants to the products, any desorption included, in eV", "methods_and_checks": ["Plane-wave PAW DFT on slabs in VASP 6.6.1, with no zero-point terms. A learned potential proposed the structures, r²SCAN+rVV10 converged them, and any other method is a single point on those. Where 17 saddles from the same search were set against experiments, mostly for small molecules on silicon and metals, r²SCAN+rVV10's energy from the gas was off by 0.38 eV on average (70% of their mean size), and too low in 16. Against seven measured activation energies of eliminations from silanes, halodisilanes and germanes in the gas, r²SCAN+rVV10 with zero-point terms was off by 0.18 eV on average (8%), and missed our mark on the changes between like reactions (0.28 eV off, or about 100% of their mean size). On those molecules ωB97M-V (7%) and CCSD(T) (5%) met our marks. The highest step of one atom's removal didn't predict the measured activation energies of eight whole etches of Si and SiO₂, and missed our mark. Three of those, all by halogens or their atoms, had a stage for which no path to a stable product was found, and the other five were off by 0.8 eV on average (about 80%). These checks, and any counts of repeated searches, are from calculations in our DFT code, another code. The quickest 26 of 28 steps that were searched afresh in both codes had the same sort of outcome, though in one a search found only a part of the path. Their r²SCAN+rVV10 barriers and other energies differed by a mean 0.018 eV (under 2%), and by at most 0.05 eV but for two reaction energies (0.13 and 0.28 eV), whose searches probably found different products. The other 2 weren't compared. RPBE has no dispersion term, so can put a state that dispersion binds, as it does a large adsorbed molecule, far too high. The methods' agreement is therefore also counted without it. A value “on a cluster” is a hybrid's on the slab, corrected to the named method on a cluster that is cut from it, and so isn't independent of that hybrid's."], "members": [{"member": "HCl", "note": "Its own record lists a doubt. Its path starts with one bond already parted, for which no saddle was located. In its adsorbed state a proton is shared or has passed to a base.", "r²SCAN+rVV10": 0.77, "CCSD(T) on a cluster": 0.68, "HSE06-D3(BJ)": 0.79, "rev-vdW-DF2": 0.77, "RPBE": 0.89, "ωB97M-V on a cluster": 0.66}, {"member": "HF", "r²SCAN+rVV10": 0.98, "HSE06-D3(BJ)": 1.04, "rev-vdW-DF2": 0.9, "RPBE": 1.02, "ωB97M-V on a cluster": 0.94}, {"member": "H₂O", "r²SCAN+rVV10": 1.47, "CCSD(T) on a cluster": 1.65, "HSE06-D3(BJ)": 1.54, "rev-vdW-DF2": 1.4, "RPBE": 1.53, "ωB97M-V on a cluster": 1.56}], "agreement": {"margin": 0.03, "all methods but CCSD(T) on a cluster and RPBE and ωB97M-V on a cluster": {"on_each_member's_sign": {"agree": 3, "disagree": 0}, "on_each_pair's_order": {"agree": 3, "disagree": 0}}, "all methods": {"on_each_member's_sign": {"agree": 3, "disagree": 0}, "on_each_pair's_order": {"agree": 3, "disagree": 0}}, "HSE06-D3(BJ) against r²SCAN+rVV10": {"on_each_member's_sign": {"agree": 3, "disagree": 0}, "on_each_pair's_order": {"agree": 3, "disagree": 0}, "mean_difference": 0.05, "mean_absolute_difference_as_percent_of_the_mean_size": 4.7, "mean_absolute_difference_in_changes_between_members_as_percent_of_their_mean_size": 7.1}, "rev-vdW-DF2 against r²SCAN+rVV10": {"on_each_member's_sign": {"agree": 3, "disagree": 0}, "on_each_pair's_order": {"agree": 3, "disagree": 0}, "mean_difference": -0.05, "mean_absolute_difference_as_percent_of_the_mean_size": 4.7, "mean_absolute_difference_in_changes_between_members_as_percent_of_their_mean_size": 11.4}, "RPBE against r²SCAN+rVV10": {"on_each_member's_sign": {"agree": 3, "disagree": 0}, "on_each_pair's_order": {"agree": 3, "disagree": 0}, "mean_difference": 0.0733, "mean_absolute_difference_as_percent_of_the_mean_size": 6.8, "mean_absolute_difference_in_changes_between_members_as_percent_of_their_mean_size": 11.4}, "ωB97M-V on a cluster against r²SCAN+rVV10": {"on_each_member's_sign": {"agree": 3, "disagree": 0}, "on_each_pair's_order": {"agree": 3, "disagree": 0}, "mean_difference": -0.02, "mean_absolute_difference_as_percent_of_the_mean_size": 7.5, "mean_absolute_difference_in_changes_between_members_as_percent_of_their_mean_size": 28.6}, "CCSD(T) on a cluster against r²SCAN+rVV10": {"on_each_member's_sign": {"agree": 2, "disagree": 0}, "on_each_pair's_order": {"agree": 1, "disagree": 0}, "mean_difference": 0.045, "mean_absolute_difference_as_percent_of_the_mean_size": 12.1, "mean_absolute_difference_in_changes_between_members_as_percent_of_their_mean_size": 38.6}}}, {"quantity": "the saddle's energy from the gas, in eV", "methods_and_checks": ["Plane-wave PAW DFT on slabs in VASP 6.6.1, with no zero-point terms. A learned potential proposed the structures, r²SCAN+rVV10 converged them, and any other method is a single point on those. Where 17 saddles from the same search were set against experiments, mostly for small molecules on silicon and metals, r²SCAN+rVV10's energy from the gas was off by 0.38 eV on average (70% of their mean size), and too low in 16. Against seven measured activation energies of eliminations from silanes, halodisilanes and germanes in the gas, r²SCAN+rVV10 with zero-point terms was off by 0.18 eV on average (8%), and missed our mark on the changes between like reactions (0.28 eV off, or about 100% of their mean size). On those molecules ωB97M-V (7%) and CCSD(T) (5%) met our marks. The highest step of one atom's removal didn't predict the measured activation energies of eight whole etches of Si and SiO₂, and missed our mark. Three of those, all by halogens or their atoms, had a stage for which no path to a stable product was found, and the other five were off by 0.8 eV on average (about 80%). These checks, and any counts of repeated searches, are from calculations in our DFT code, another code. The quickest 26 of 28 steps that were searched afresh in both codes had the same sort of outcome, though in one a search found only a part of the path. Their r²SCAN+rVV10 barriers and other energies differed by a mean 0.018 eV (under 2%), and by at most 0.05 eV but for two reaction energies (0.13 and 0.28 eV), whose searches probably found different products. The other 2 weren't compared. RPBE has no dispersion term, so can put a state that dispersion binds, as it does a large adsorbed molecule, far too high. The methods' agreement is therefore also counted without it. A value “on a cluster” is a hybrid's on the slab, corrected to the named method on a cluster that is cut from it, and so isn't independent of that hybrid's."], "members": [{"member": "HCl", "note": "Its own record lists a doubt. Its path starts with one bond already parted, for which no saddle was located. In its adsorbed state a proton is shared or has passed to a base.", "r²SCAN+rVV10": -0.1, "CCSD(T) on a cluster": 0.01, "HSE06-D3(BJ)": -0.07, "rev-vdW-DF2": -0.02, "RPBE": 0.41, "ωB97M-V on a cluster": -0.07}, {"member": "HF", "r²SCAN+rVV10": 0.11, "HSE06-D3(BJ)": 0.23, "rev-vdW-DF2": 0.09, "RPBE": 0.44, "ωB97M-V on a cluster": 0.22}, {"member": "H₂O", "r²SCAN+rVV10": 0.71, "CCSD(T) on a cluster": 0.97, "HSE06-D3(BJ)": 0.81, "rev-vdW-DF2": 0.7, "RPBE": 1.11, "ωB97M-V on a cluster": 0.87}], "agreement": {"margin": 0.03, "all methods but CCSD(T) on a cluster and RPBE and ωB97M-V on a cluster": {"on_each_member's_sign": {"agree": 2, "disagree": 0, "too_close_to_tell": 1}, "on_each_pair's_order": {"agree": 3, "disagree": 0}}, "all methods": {"on_each_member's_sign": {"agree": 2, "disagree": 1}, "on_each_pair's_order": {"agree": 2, "disagree": 0, "too_close_to_tell": 1}}, "HSE06-D3(BJ) against r²SCAN+rVV10": {"on_each_member's_sign": {"agree": 3, "disagree": 0}, "on_each_pair's_order": {"agree": 3, "disagree": 0}, "mean_difference": 0.0833, "mean_absolute_difference_as_percent_of_the_mean_size": 27.2, "mean_absolute_difference_in_changes_between_members_as_percent_of_their_mean_size": 11.1}, "rev-vdW-DF2 against r²SCAN+rVV10": {"on_each_member's_sign": {"agree": 2, "disagree": 0, "too_close_to_tell": 1}, "on_each_pair's_order": {"agree": 3, "disagree": 0}, "mean_difference": 0.0167, "mean_absolute_difference_as_percent_of_the_mean_size": 12.0, "mean_absolute_difference_in_changes_between_members_as_percent_of_their_mean_size": 12.3}, "RPBE against r²SCAN+rVV10": {"on_each_member's_sign": {"agree": 2, "disagree": 1}, "on_each_pair's_order": {"agree": 2, "disagree": 0, "too_close_to_tell": 1}, "mean_difference": 0.413, "mean_absolute_difference_as_percent_of_the_mean_size": 134.8, "mean_absolute_difference_in_changes_between_members_as_percent_of_their_mean_size": 22.2}, "ωB97M-V on a cluster against r²SCAN+rVV10": {"on_each_member's_sign": {"agree": 3, "disagree": 0}, "on_each_pair's_order": {"agree": 3, "disagree": 0}, "mean_difference": 0.1, "mean_absolute_difference_as_percent_of_the_mean_size": 32.6, "mean_absolute_difference_in_changes_between_members_as_percent_of_their_mean_size": 16.0}, "CCSD(T) on a cluster against r²SCAN+rVV10": {"on_each_member's_sign": {"agree": 1, "disagree": 0, "too_close_to_tell": 1}, "on_each_pair's_order": {"agree": 1, "disagree": 0}, "mean_difference": 0.185, "mean_absolute_difference_as_percent_of_the_mean_size": 45.7, "mean_absolute_difference_in_changes_between_members_as_percent_of_their_mean_size": 18.5}}}, {"quantity": "the adsorption energy, in eV", "methods_and_checks": ["Plane-wave PAW DFT on slabs in VASP 6.6.1, with no zero-point terms. A learned potential proposed the structures, r²SCAN+rVV10 converged them, and any other method is a single point on those. Where 17 saddles from the same search were set against experiments, mostly for small molecules on silicon and metals, r²SCAN+rVV10's energy from the gas was off by 0.38 eV on average (70% of their mean size), and too low in 16. Against seven measured activation energies of eliminations from silanes, halodisilanes and germanes in the gas, r²SCAN+rVV10 with zero-point terms was off by 0.18 eV on average (8%), and missed our mark on the changes between like reactions (0.28 eV off, or about 100% of their mean size). On those molecules ωB97M-V (7%) and CCSD(T) (5%) met our marks. The highest step of one atom's removal didn't predict the measured activation energies of eight whole etches of Si and SiO₂, and missed our mark. Three of those, all by halogens or their atoms, had a stage for which no path to a stable product was found, and the other five were off by 0.8 eV on average (about 80%). These checks, and any counts of repeated searches, are from calculations in our DFT code, another code. The quickest 26 of 28 steps that were searched afresh in both codes had the same sort of outcome, though in one a search found only a part of the path. Their r²SCAN+rVV10 barriers and other energies differed by a mean 0.018 eV (under 2%), and by at most 0.05 eV but for two reaction energies (0.13 and 0.28 eV), whose searches probably found different products. The other 2 weren't compared. RPBE has no dispersion term, so can put a state that dispersion binds, as it does a large adsorbed molecule, far too high. The methods' agreement is therefore also counted without it. A value “on a cluster” is a hybrid's on the slab, corrected to the named method on a cluster that is cut from it, and so isn't independent of that hybrid's."], "members": [{"member": "HCl", "note": "Its own record lists a doubt. Its path starts with one bond already parted, for which no saddle was located. In its adsorbed state a proton is shared or has passed to a base.", "r²SCAN+rVV10": -0.86, "CCSD(T) on a cluster": -0.68, "HSE06-D3(BJ)": -0.86, "rev-vdW-DF2": -0.8, "RPBE": -0.48, "ωB97M-V on a cluster": -0.74}, {"member": "HF", "r²SCAN+rVV10": -0.87, "HSE06-D3(BJ)": -0.8, "rev-vdW-DF2": -0.81, "RPBE": -0.58, "ωB97M-V on a cluster": -0.72}, {"member": "H₂O", "r²SCAN+rVV10": -0.76, "CCSD(T) on a cluster": -0.68, "HSE06-D3(BJ)": -0.72, "rev-vdW-DF2": -0.7, "RPBE": -0.43, "ωB97M-V on a cluster": -0.69}], "agreement": {"margin": 0.03, "all methods but CCSD(T) on a cluster and RPBE and ωB97M-V on a cluster": {"on_each_member's_sign": {"agree": 3, "disagree": 0}, "on_each_pair's_order": {"agree": 2, "disagree": 0, "too_close_to_tell": 1}}, "all methods": {"on_each_member's_sign": {"agree": 3, "disagree": 0}, "on_each_pair's_order": {"agree": 0, "disagree": 1, "too_close_to_tell": 2}}, "HSE06-D3(BJ) against r²SCAN+rVV10": {"on_each_member's_sign": {"agree": 3, "disagree": 0}, "on_each_pair's_order": {"agree": 2, "disagree": 0, "too_close_to_tell": 1}, "mean_difference": 0.0367, "mean_absolute_difference_as_percent_of_the_mean_size": 4.4, "mean_absolute_difference_in_changes_between_members_as_percent_of_their_mean_size": 63.6}, "rev-vdW-DF2 against r²SCAN+rVV10": {"on_each_member's_sign": {"agree": 3, "disagree": 0}, "on_each_pair's_order": {"agree": 2, "disagree": 0, "too_close_to_tell": 1}, "mean_difference": 0.06, "mean_absolute_difference_as_percent_of_the_mean_size": 7.2, "mean_absolute_difference_in_changes_between_members_as_percent_of_their_mean_size": 0.0}, "RPBE against r²SCAN+rVV10": {"on_each_member's_sign": {"agree": 3, "disagree": 0}, "on_each_pair's_order": {"agree": 2, "disagree": 0, "too_close_to_tell": 1}, "mean_difference": 0.333, "mean_absolute_difference_as_percent_of_the_mean_size": 40.2, "mean_absolute_difference_in_changes_between_members_as_percent_of_their_mean_size": 81.8}, "ωB97M-V on a cluster against r²SCAN+rVV10": {"on_each_member's_sign": {"agree": 3, "disagree": 0}, "on_each_pair's_order": {"agree": 1, "disagree": 0, "too_close_to_tell": 2}, "mean_difference": 0.113, "mean_absolute_difference_as_percent_of_the_mean_size": 13.7, "mean_absolute_difference_in_changes_between_members_as_percent_of_their_mean_size": 72.7}, "CCSD(T) on a cluster against r²SCAN+rVV10": {"on_each_member's_sign": {"agree": 2, "disagree": 0}, "on_each_pair's_order": {"agree": 0, "disagree": 0, "too_close_to_tell": 1}, "mean_difference": 0.13, "mean_absolute_difference_as_percent_of_the_mean_size": 16.0, "mean_absolute_difference_in_changes_between_members_as_percent_of_their_mean_size": 100.0}}}, {"quantity": "the reaction energy, in eV", "methods_and_checks": ["Plane-wave PAW DFT on slabs in VASP 6.6.1, with no zero-point terms. A learned potential proposed the structures, r²SCAN+rVV10 converged them, and any other method is a single point on those. Where 17 saddles from the same search were set against experiments, mostly for small molecules on silicon and metals, r²SCAN+rVV10's energy from the gas was off by 0.38 eV on average (70% of their mean size), and too low in 16. Against seven measured activation energies of eliminations from silanes, halodisilanes and germanes in the gas, r²SCAN+rVV10 with zero-point terms was off by 0.18 eV on average (8%), and missed our mark on the changes between like reactions (0.28 eV off, or about 100% of their mean size). On those molecules ωB97M-V (7%) and CCSD(T) (5%) met our marks. The highest step of one atom's removal didn't predict the measured activation energies of eight whole etches of Si and SiO₂, and missed our mark. Three of those, all by halogens or their atoms, had a stage for which no path to a stable product was found, and the other five were off by 0.8 eV on average (about 80%). These checks, and any counts of repeated searches, are from calculations in our DFT code, another code. The quickest 26 of 28 steps that were searched afresh in both codes had the same sort of outcome, though in one a search found only a part of the path. Their r²SCAN+rVV10 barriers and other energies differed by a mean 0.018 eV (under 2%), and by at most 0.05 eV but for two reaction energies (0.13 and 0.28 eV), whose searches probably found different products. The other 2 weren't compared. RPBE has no dispersion term, so can put a state that dispersion binds, as it does a large adsorbed molecule, far too high. The methods' agreement is therefore also counted without it. A value “on a cluster” is a hybrid's on the slab, corrected to the named method on a cluster that is cut from it, and so isn't independent of that hybrid's."], "members": [{"member": "HCl", "note": "Its own record lists a doubt. In its adsorbed state a proton is shared or has passed to a base.", "r²SCAN+rVV10": -0.19, "CCSD(T) on a cluster": -0.18, "HSE06-D3(BJ)": -0.22, "rev-vdW-DF2": -0.16, "RPBE": -0.26, "ωB97M-V on a cluster": -0.19}, {"member": "HF", "r²SCAN+rVV10": -0.73, "HSE06-D3(BJ)": -0.64, "rev-vdW-DF2": -0.62, "RPBE": -0.84, "ωB97M-V on a cluster": -0.68}, {"member": "H₂O", "note": "It's to the lowest product found. The path's own is -0.32 eV in r²SCAN+rVV10.", "r²SCAN+rVV10": -0.41, "HSE06-D3(BJ)": -0.34, "rev-vdW-DF2": -0.35, "RPBE": -0.41}], "agreement": {"margin": 0.03, "all methods but CCSD(T) on a cluster and RPBE and ωB97M-V on a cluster": {"on_each_member's_sign": {"agree": 3, "disagree": 0}, "on_each_pair's_order": {"agree": 3, "disagree": 0}}, "all methods": {"on_each_member's_sign": {"agree": 3, "disagree": 0}, "on_each_pair's_order": {"agree": 3, "disagree": 0}}, "HSE06-D3(BJ) against r²SCAN+rVV10": {"on_each_member's_sign": {"agree": 3, "disagree": 0}, "on_each_pair's_order": {"agree": 3, "disagree": 0}, "mean_difference": 0.0433, "mean_absolute_difference_as_percent_of_the_mean_size": 14.3, "mean_absolute_difference_in_changes_between_members_as_percent_of_their_mean_size": 22.2}, "rev-vdW-DF2 against r²SCAN+rVV10": {"on_each_member's_sign": {"agree": 3, "disagree": 0}, "on_each_pair's_order": {"agree": 3, "disagree": 0}, "mean_difference": 0.0667, "mean_absolute_difference_as_percent_of_the_mean_size": 15.0, "mean_absolute_difference_in_changes_between_members_as_percent_of_their_mean_size": 14.8}, "RPBE against r²SCAN+rVV10": {"on_each_member's_sign": {"agree": 3, "disagree": 0}, "on_each_pair's_order": {"agree": 3, "disagree": 0}, "mean_difference": -0.06, "mean_absolute_difference_as_percent_of_the_mean_size": 13.5, "mean_absolute_difference_in_changes_between_members_as_percent_of_their_mean_size": 20.4}, "ωB97M-V on a cluster against r²SCAN+rVV10": {"on_each_member's_sign": {"agree": 2, "disagree": 0}, "on_each_pair's_order": {"agree": 1, "disagree": 0}, "mean_difference": 0.025, "mean_absolute_difference_as_percent_of_the_mean_size": 5.4, "mean_absolute_difference_in_changes_between_members_as_percent_of_their_mean_size": 9.3}}}]}